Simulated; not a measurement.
{"formula": "SrCd", "space_group": "Pm-3m", "property": "optical response and colour of a metal", "method": {"name": "r²SCAN", "program": "dft", "known_error": "In our tests on 21 metals, its reflectance near 633 nm missed the measured one by 4 percentage points in the median, but by 19 to 28 in copper, TiN and AuAl₂, and in an earlier test by 38 in VN."}, "notes": ["The spectrum is that of independent particles, without local fields or spin–orbit coupling. The free electrons' damping isn't calculated, but taken as 0.1 eV. The transitions between bands are smeared by 0.1 eV, and their lifetimes, which would smooth peaks and dips, are left out.", "A reflectance is a flat surface's at normal incidence, and the colour is that of its mirror reflection in daylight. They and ε are means over polarisations. The film is free-standing and has that mean ε, and the sunlight is AM1.5G. The sphere is far smaller than the wavelength, and a value for a range is a mean over photon energy. The dip is the lowest clear local minimum from 390 to 750 nm, and its place is only rough.", "The lowest plasmon is taken as the first energy at which ε₁ rises through zero with an ε₂ under 2, or under 5 if that zero is sharp. The strongest peak of energy loss can lie far higher. Over 8 eV ε₁ often grazes zero, so the plasmon can be many eV wide, and another zero could have counted. Its energy hasn't been tested against measurement."], "caution": "The crystal's structure or ground state is in some doubt; see the notes after the results.", "structure": {"cell": {"a": 4.041}, "sites": [["Sr", "1a", 0, 0, 0], ["Cd", "1b", 0.5, 0.5, 0.5]], "relaxed_in": "r²SCAN", "starting_structure": "a measured one from the Crystallography Open Database"}, "values": {"unscreened_plasma_energy_of_free_electrons_eV": 5.19, "lowest_plasmon_eV": 8.49, "interband_onset_eV": null, "reflectance_percent": {"450 nm": 59, "550 nm": 60, "633 nm": 58, "650 nm": 57}, "permittivity_at_633_nm": {"ε1": -6.1, "ε2": 12}, "dip_in_reflectance": {"wavelength_nm": 730, "reflectance_percent": 51}, "interband_ε2": {"0.5 eV": 65, "0.75 eV": 27, "1 eV": 11, "1.25 eV": 6.7, "1.5 eV": 6.0, "2 eV": 11, "3 eV": 3.8, "5 eV": 3.0}, "plasmonic_quality_−ε1/ε2_at_633_nm": 0.5, "colour_CIELAB": {"L*": 82, "a*": -2, "b*": 1, "C*": 2}, "sunlight_absorbed_by_an_opaque_piece_percent": 33, "daylight_through_a_10_nm_film_percent": 40, "absorption_of_a_small_sphere_in_water_um2_per_um3": {"400 to 700 nm": 39, "700 to 1350 nm": 9.3}, "mean_interband_ε2_from_800_to_2500_nm": 20}, "ground_state": {"method": "r²SCAN", "program": "dft", "energy_above_hull_meV_per_atom": 0, "magnetic_order": "none"}, "notes_on_the_results": {"notes": ["With the transitions between bands, the lowest plasmon lies at 8.49 eV, where the mean ε₁ rises through zero and ε₂, with the free electrons' part, is 0.45.", "Up to 8 eV, the mean ε₂ of the transitions between bands has local peaks of 67 at 0.5 eV, 12 at 1.9 eV, 5.2 at 4.7 eV and 1.7 at 6.9 eV. It is already over 1 at 0.3 eV, the lowest energy that is looked at, so no onset is given. A clear window, in which it stays under 1 just above the plasmon, is looked for only where the plasmon lies under 5 eV.", "Between 0.5 and 5 eV, a small sphere of it in water absorbs with its most prominent peak at 3.68 eV, where its cross-section for each volume is 84 μm² per μm³ and ε is −1.7 + 3.8i. By 5 eV that cross-section has risen further, to 160. The sphere's plasmon needs ε₁ near −3.5 and a small ε₂.", "The remaining notes are on the crystal's structure and ground state.", "Learned potentials relaxed some other structures of this formula and put them higher, and DFT didn't calculate them, so one may still be lower."]}, "run_times": {"this_property": ["r²SCAN single point with independent-particle optics (2 atoms, 11×11×11 k-mesh, 24 empty bands): 23 s on 4 vCPUs (AMD EPYC)."]}}